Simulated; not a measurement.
{"formula": "Pb2NbO2(SeO3)2Cl", "space_group": "P2_1", "property": "the band gap as a Kohn–Sham gap plus an explicit derivative discontinuity", "method": {"name": "the GLLB-SC potential, starting from the crystal as relaxed in r²SCAN", "program": "GPAW 26.7.0", "run_in": "GLLB-SC", "in_general": "Kuisma and colleagues' potential (2010) models exact exchange, and jumps when an electron is added. It runs self-consistently on the ground state's structure, in any antiferromagnetic order, without spin–orbit coupling. Against measured gaps (Tran and Blaha's list, 2017), at measured cells, ours err by 0.35 eV without bias for 29 common s–p semiconductors. They average 0.8 eV too high for 19 wide-gap insulators, and 0.9 too low for four copper(I) compounds. GPAW gives the levels and the discontinuity, and our own scripts find the band edges. Any check in JDFTx uses pseudopotentials from an atomic solver of our own, since it can't read GPAW's files."}, "values": {"band_gap_in_GLLB-SC_in_eV": 4.02, "excess_of_the_least_direct_gap_over_the_band_gap_in_GLLB-SC_in_eV": 0.16}, "structure": {"cell": {"a": 8.656, "b": 5.429, "c": 10.803, "beta": 112.31}, "sites": [["Pb", "2a", 0.1837, 0, 0.202], ["Pb", "2a", 0.3122, 0.4523, 0.5213], ["Nb", "2a", 0.342, 0.4465, 0.9302], ["Se", "2a", 0.1142, 0.9479, 0.7932], ["Se", "2a", 0.483, 0.4443, 0.2715], ["Cl", "2a", 0.1421, 0.9306, 0.4523], ["O", "2a", 0.0918, 0.3998, 0.2654], ["O", "2a", 0.1262, 0.2184, 0.8807], ["O", "2a", 0.1759, 0.7344, 0.923], ["O", "2a", 0.3185, 0.3815, 0.1267], ["O", "2a", 0.3289, 0.505, 0.7648], ["O", "2a", 0.421, 0.6967, 0.3339], ["O", "2a", 0.4383, 0.2198, 0.3672], ["O", "2a", 0.4695, 0.1415, 0.9637]], "relaxed_in": "r²SCAN", "starting_structure": "a measured one from the Crystallography Open Database"}, "notes_on_the_results": {"notes": ["Band gap in GLLB-SC, by GPAW, on the structure that r²SCAN gave: 4.02 eV, indirect, from a point near k = (0.02, 0.43, −0.47) to Γ. The least direct gap is 4.19 eV, at the zone-boundary point k = (0, 0, 0.5). Here k is in the reciprocal axes of the conventional cell.", "The Kohn–Sham levels lie 3.15 eV apart, and the derivative discontinuity raises the empty ones by 0.87 eV.", "Band gap in r²SCAN itself, by our DFT code in the ground state: 2.77 eV, indirect, from a point near k = (0, 0.38, 0.5) to Γ."]}, "run_times": {"this_calculation": ["GPAW, GLLB-SC ground state and band-edge search (28 atoms, 24 k-points): 27 min on 16 vCPUs (Intel Xeon)."]}}